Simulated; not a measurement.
{"formula": "ScAlCO", "space_group": "P6_3mc", "property": "point defect", "of": {"defect": "N on C's site"}, "method": {"name": "HSE06 supercell at one k-point, with the atoms held where r²SCAN left them after a search in PBEsol, and corrected for its size", "program": "VASP 6.6.1, with our DFT code for the band gap and the permittivities, and pydefect 0.10.1 for the correction"}, "notes": ["Charges from +1 to −1 were calculated, in a supercell of 72 atoms whose images lie 9.7 Å apart. There, at one mean-value k-point, away from Γ, VASP relaxed ten defect structures with PBEsol, and then, with r²SCAN, the best at each charge that the defect held. A relaxation stops, often at its first step in the second functional, once it is predicted to gain under 4 meV more in the first or 8 meV in the second, and that gain is counted. One that runs out of steps may have up to 50 meV left. The size correction (after Kumagai and Oba) uses a static permittivity of 13 to 22 by axis.", "Only the nearest neighbours are listed, so longer bonds may be left out.", "The remaining notes are on the crystal's structure and ground state.", "The gap in r²SCAN is typically 20 to 30% too narrow, by our tests."], "caution": "Some of these results are doubtful; see the notes after them.", "structure": {"cell": {"a": 3.245, "c": 10.177}, "sites": [["Sc", "2b", "1/3", "2/3", 0], ["Al", "2a", 0, 0, 0.2167], ["C", "2b", "1/3", "2/3", 0.6381], ["O", "2a", 0, 0, 0.3932]], "relaxed_in": "r²SCAN", "starting_structure": "a calculated one from the Materials Project"}, "values": {"host_band_gap_eV": 2.17, "stable_charges": [1, 0], "transition_levels": [{"charges": "+1/0", "above_valence_band_eV": null, "below_conduction_band_eV": null}]}, "ground_state": {"method": "r²SCAN", "program": "our DFT code", "energy_above_hull_meV_per_atom": 0, "magnetic_order": "none"}, "notes_on_the_results": {"notes": ["VASP then ran HSE06 on two of the defect's structures and on the perfect cell, with the atoms held. Those are the states that were stable in r²SCAN or might become so, and the hybrid hasn't tested any other charge. The valence-band top is the perfect cell's highest level, moved by r²SCAN's step from its k-point to the true top, and the gap of 2.2 eV is HSE06's by our DFT code.", "A carrier is widely spread in the hybrid. In so small a cell its exchange with itself and the size correction then make its level too deep, so that isn't settled.", "As the Fermi level rises through the gap, the defect's charge goes from +1 to 0. (+1/0) isn't settled, and came out 2.12 eV above the valence-band top and 0.05 eV below the conduction-band bottom. No negative state was found to be stable in the gap.", "Counting from the valence-band top, the study from r²SCAN's energies, in the same gap, has (+1/0) shallow, about 0.024 eV from the conduction-band bottom by a hydrogen-like model.", "At a charge of +1, it has 3 Al at 2.01 Å and 3 Sc at 2.45 Å, where C had 3 Al at 2.04 Å and 3 Sc at 2.34 Å. At a charge of 0, with one unpaired electron, it has 3 Al at 2.00 Å and 3 Sc at 2.45 Å, where C had 3 Al at 2.04 Å and 3 Sc at 2.34 Å.", "At a charge of 0 a carrier has a wide orbital, which in so small a cell gains up to 0.16 eV too much by exchange with itself, so it may be bound that much less.", "At a charge of −1 the extra electrons spread widely from each of the search's usual starting structures that settled in PBEsol, whose conduction band lies too low. So four distorted starting structures were relaxed again at a k-point where that band lies 0.30 eV higher. None gave a settled structure with those electrons localised in the gap. A DX centre isn't ruled out."], "on_the_method": {"known_error": "Twenty donors' levels were 0.13 eV from measured ones on average, but the eight deeper than 0.1 eV were 0.3 off and the worst 1.2."}}, "run_times": {"this_property": ["Our DFT code, r²SCAN single point (8 atoms, 147 k-points): 4 s on 4 vCPUs (Intel Xeon 6975P-C).", "Our DFT code, HSE06 single point with band energies (8 atoms, 147 k-points, bands at 2 k-points): 23 s on 16 vCPUs (AMD EPYC).", "Our DFT code, r²SCAN single point with band energies (8 atoms, 243 k-points, bands at 4 k-points): 5 s on 4 vCPUs (AMD EPYC).", "Our DFT code, r²SCAN DFPT Γ-point phonons, permittivity and Born charges with their ground state (8 atoms, 243 k-points, 576-point k-mesh for the density and further k-points of its own for the field's response): 21 s on 16 vCPUs (AMD EPYC).", "pydefect, finite-size charge corrections, 13 runs: 3 to 4 s each on 4 vCPUs (AMD EPYC), summing to 40 s.", "Its runs, timed or not, include those on the perfect crystal, and the semilocal search for the defect's structures."]}}